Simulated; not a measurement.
{"formula": "V2MnIr2CuAl2", "space_group": "P-4m2", "property": "Mössbauer parameters", "of": {"nucleus": "193Ir"}, "method": {"name": "r²SCAN", "program": "dft", "known_error": "These runs use the DFT code's usual PAW data, as the ground state did."}, "notes": ["The hyperfine field rests on the calculated magnetic order, leaves out its orbital and dipolar parts, which can be as large, and isn't given as a value. It has hardly been tested at this nucleus, and may be several times off.", "Spin–orbit coupling is left out, which can move the gradients at and beside Ir. In our tests it moved some heavy elements' by next to nothing, and Bi's in Bi₂Se₃ by over half.", "The gradients are those of the magnetic state, whose order, uneven filling of the orbitals or slight distortion can give a site a gradient or an asymmetry that the structure's symmetry forbids.", "The remaining notes are on the crystal's structure and ground state.", "r²SCAN can give a metal moments that are too large, or that the real one lacks, and can choose the wrong order."], "structure": {"cell": {"a": 4.236, "c": 5.968}, "sites": [["V", "2g", 0, 0.5, 0.2452], ["Mn", "1a", 0, 0, 0], ["Ir", "1b", 0.5, 0.5, 0], ["Ir", "1d", 0, 0, 0.5], ["Cu", "1c", 0.5, 0.5, 0.5], ["Al", "2g", 0, 0.5, 0.7424]], "relaxed_in": "r²SCAN", "starting_structure": "a calculated one from the Open Quantum Materials Database"}, "values": {"sites": {"Ir1": {"isomer_shift_mm_per_s": 1.33, "quadrupole_splitting_mm_per_s": 0.52, "Vzz_1e21_V_per_m2": 3.34, "asymmetry": 0, "Vzz_axis": "along c", "contact_hyperfine_field_T": null}, "Ir2": {"isomer_shift_mm_per_s": 1.17, "quadrupole_splitting_mm_per_s": -0.55, "Vzz_1e21_V_per_m2": -3.57, "asymmetry": 0, "Vzz_axis": "along c", "contact_hyperfine_field_T": null}}, "mean_isomer_shift_mm_per_s": 1.25}, "ground_state": {"method": "r²SCAN", "program": "dft", "energy_above_hull_meV_per_atom": 88, "magnetic_order": "antiferromagnetic"}, "notes_on_the_results": {"notes": ["The parameters are for atoms at rest. Velocities are for the γ ray of 73 keV. The splitting has the sign of eQVzz, for the ground level's tabulated quadrupole moment Q of +751 mb (Stone, IAEA, INDC(NDS)-0833, 2021). A site's number counts its element's sites in the structure's order.", "At Ir1 the calculation gives a contact hyperfine field of zero.", "At Ir2 the calculation gives a contact hyperfine field of size 27.5 T.", "By Löwdin's projections in the DFT code, Ir1's d orbitals hold 8.03 electrons, and dxy + dx²−y² − (dxz + dyz)/2 − dz² is −0.04, with z along the axis of Vzz; Ir2's d orbitals hold 8.09 electrons, and dxy + dx²−y² − (dxz + dyz)/2 − dz² is +0.04, with z along the axis of Vzz. These counts move charge from anions to cations, so they compare only between sites with like neighbours, and to about 0.03 electron. A positive imbalance makes Vzz more positive, but uneven p orbitals, which aren't counted, often outweigh it.", "The isomer shift is against Ir metal, from the density at the nucleus by a straight line that is fitted to the measured shifts of 7 sites. So few sites make the known error itself unsure, and five of them are complex ions, which we calculated in salts of our own choice."]}, "run_times": {"this_property": ["r²SCAN single point with electric field gradients (16 atoms, 864 k-points, spin-polarised): 96 s on 16 vCPUs (Intel Xeon).", "r²SCAN single point with electric field gradients on a coarser k-mesh as a check (16 atoms, 432 k-points, spin-polarised): 2.0 min on 4 vCPUs (Intel Xeon).", "r²SCAN single point (16 atoms, 432 k-points, spin-polarised): 71 s on 16 vCPUs (Intel Xeon).", "Together these used 52 vCPU-minutes."]}}